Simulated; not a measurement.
{"formula": "KCa2Fe4As4F2", "space_group": "I4/mmm", "property": "electric field gradients and quadrupole couplings", "method": {"name": "r²SCAN", "program": "dft", "known_error": "In our tests on 74 crystals, none a known magnet or with a U, 83 quadrupole couplings lay typically 10% from the measured ones, but small ones can be far off, and in four salts with nearly degenerate d orbitals Fe's Mössbauer splittings were mostly 1.6 to 3 times too large."}, "notes": ["The gradients are for atoms at rest. Vzz is the tensor's principal value of largest size. A coupling is the size of eQVzz/h, for the isotope's tabulated quadrupole moment Q (Stone, IAEA, INDC(NDS)-0833, 2021). A site's number counts its element's sites in the structure's order.", "The gradients are those of the magnetic state, whose order, uneven filling of the orbitals or slight distortion can give a site a gradient or an asymmetry that the structure's symmetry forbids. Where it makes a site's atoms differ, the largest is given. An NQR line leaves out the hyperfine field of that order, which would split it.", "The remaining notes are on the crystal's structure and ground state.", "In square sheets of Fe in tetrahedra, r²SCAN gives moments that are too large, and often a gap. Real crystals with such sheets are mostly metals, with smaller moments or, as in FeSe and LiFeAs, no magnetic order.", "r²SCAN can give a metal moments that are too large, or that the real one lacks, and can choose the wrong order."], "caution": "Some of these results are doubtful; see the notes after them.", "structure": {"cell": {"a": 3.905, "c": 31.34}, "sites": [["K", "2a", 0, 0, 0], ["Ca", "4e", 0, 0, 0.2912], ["Fe", "8g", 0, 0.5, 0.1119], ["As", "4e", 0, 0, 0.1591], ["As", "4e", 0, 0, 0.4336], ["F", "4d", 0, 0.5, 0.25]], "relaxed_in": "r²SCAN", "starting_structure": "a calculated one from the Open Quantum Materials Database"}, "values": {"sites": {"K": {"Vzz_1e21_V_per_m2": -1.0, "asymmetry": 0.22, "isotope": "39K", "quadrupole_coupling_size_MHz": 1.46, "highest_NQR_line_MHz": 0.735}, "Ca": {"Vzz_1e21_V_per_m2": 0.57, "asymmetry": 0.11, "isotope": "43Ca", "quadrupole_coupling_size_MHz": 0.559, "highest_NQR_line_MHz": 0.12}, "Fe": {"Vzz_1e21_V_per_m2": -4.04, "asymmetry": 0.3}, "As1": {"Vzz_1e21_V_per_m2": 3.56, "asymmetry": 0.25, "Vzz_axis": "at right angles to c", "isotope": "75As", "quadrupole_coupling_size_MHz": 26.8, "highest_NQR_line_MHz": 13.5}, "As2": {"Vzz_1e21_V_per_m2": -1.84, "asymmetry": 0.78, "Vzz_axis": "along c", "isotope": "75As", "quadrupole_coupling_size_MHz": 13.9, "highest_NQR_line_MHz": 7.6}, "F": {"Vzz_1e21_V_per_m2": -0.84, "asymmetry": 0.81}}}, "ground_state": {"method": "r²SCAN", "program": "dft", "energy_above_hull_meV_per_atom": 18, "magnetic_order": "antiferromagnetic"}, "notes_on_the_results": {"notes": ["By Löwdin's projections, As1's p orbital along the axis of Vzz holds 1.38 electrons, and the two across it 1.41 each on average; As2's p orbital along the axis of Vzz holds 1.43 electrons, and the two across it 1.38 each on average. These counts move charge from anions to cations, so they compare only between sites with like neighbours, and to about 0.03 electron. In our tests an imbalance of under 0.2 electron followed the gradient poorly.", "At K, Ca, Fe and F, a coarser mesh of k-points may change the gradient by up to a quarter, or by 0.04 × 10²¹ V/m² where it is small.", "Where the asymmetry is near 1, Vzz's sign and axis say little.", "The remaining notes are on the crystal's structure and ground state.", "In its magnetic order, a distortion strains the crystal by up to 1.5%, which is averaged out in the structure that is given."]}, "run_times": {"this_property": ["r²SCAN single point with electric field gradients, 2 runs (26 atoms, spin-polarised): 81 s (120 k-points) and 2.5 min (200 k-points) on 16 vCPUs (AMD EPYC).", "r²SCAN single point (26 atoms, 196 k-points, spin-polarised): 8.6 min on 16 vCPUs (AMD EPYC).", "Together these used 3.3 vCPU-hours."]}}